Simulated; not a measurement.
{"formula": "Bi3InSe6", "space_group": "R3m", "property": "Seebeck coefficient against doping and temperature", "of": {"carriers": "holes"}, "method": {"name": "Boltzmann equation at a constant relaxation time, on HSE06's bands with spin–orbit coupling, as our own script fitted them to its levels and r²SCAN's", "program": "The DFT code and BoltzTraP2 26.3.1", "known_error": "In our tests on 16 doped crystals with gaps under 1 eV in r²SCAN, it missed 66 measured coefficients by 20 μV/K in the median, and nine in ten by under 70. Our checks add no k-points between the lines that a note describes, so a value can occasionally be off by several times what they show, above all where many bands cross near an edge, as in a supercell."}, "notes": ["The undoped values hang on the gap, and the coefficient above all on the assumption that electrons and holes have the same relaxation time. At 300 K they hold only for a perfect crystal, since a real one's defects can outnumber so few carriers.", "Each mass is that of one parabolic band with as many holes and the same conductivity or Seebeck coefficient. Those are of the holes alone, and count the undoped crystal's own among them.", "The values without an axis are for grains of all orientations side by side.", "While one sign of carrier conducts, the coefficient depends on how the relaxation time changes with energy, and not on its length. The second set of values has scattering in proportion to the density of states, which in doped crystals missed measurements by more, nearly always falling short, and sometimes had the wrong sign.", "Doping only moves the Fermi level in the static crystal's bands, which is crude at 10²¹ per cm³. Phonon drag and polarons are left out, and whether the crystal can be so doped or so heated isn't calculated.", "The remaining notes are on the crystal's structure and ground state.", "The ground state's two gaps alone don't show whether spin–orbit coupling has inverted the bands.", "Without spin–orbit coupling, the gap in r²SCAN+rVV10 of a compound of Pb, Bi or Po can be far wider than the real one, as it is in PbTe and Bi₂Te₃.", "With spin–orbit coupling a gap in r²SCAN+rVV10 is usually too narrow, unless the bands are inverted, so it needn't be nearer the real one than the gap without."], "caution": "Some of these results are doubtful; see the notes after them.", "values": {"net_doping_per_cm3": [1e+18, 1e+19, 1e+20, 1e+21], "seebeck_coefficient_microvolt_per_K": {"300 K": [340, 163, 61, 54], "600 K": [105, 263, 130, 88], "900 K": [-87, 161, 201, 124]}, "seebeck_coefficient_with_scattering_by_density_of_states_microvolt_per_K": {"300 K": [284, 95, 10, 2], "600 K": [-83, 161, 33, -15], "900 K": [-183, -54, 65, -9]}, "seebeck_coefficient_by_axis_microvolt_per_K": {"a": {"300 K": [352, 175, 71, 56], "600 K": [62, 276, 138, 87], "900 K": [-117, 140, 207, 121]}, "c": {"300 K": [318, 136, 13, 43], "600 K": [283, 224, 88, 94], "900 K": [197, 268, 173, 143]}}, "conductivity_over_relaxation_time_1e18_per_ohm_m_s": {"300 K": [0.075, 0.69, 4.4, 19], "600 K": [0.12, 0.52, 3.8, 19], "900 K": [0.53, 0.56, 3.1, 18]}, "conductivity_over_relaxation_time_by_axis_1e18_per_ohm_m_s": {"a": {"300 K": [0.075, 0.72, 5.5, 25], "600 K": [0.14, 0.59, 4.7, 24], "900 K": [0.72, 0.71, 3.8, 23]}, "c": {"300 K": [0.077, 0.64, 2.1, 8.0], "600 K": [0.066, 0.38, 1.9, 7.9], "900 K": [0.15, 0.27, 1.6, 8.0]}}, "undoped_seebeck_coefficient_microvolt_per_K": {"300 K": -174, "600 K": -132, "900 K": -116}, "undoped_seebeck_coefficient_with_scattering_by_density_of_states_microvolt_per_K": {"300 K": -342, "600 K": -224, "900 K": -189}, "undoped_seebeck_coefficient_by_axis_microvolt_per_K": {"a": {"300 K": -258, "600 K": -174, "900 K": -143}, "c": {"300 K": null, "600 K": 154, "900 K": 175}}, "undoped_conductivity_over_relaxation_time_1e18_per_ohm_m_s": {"300 K": 0.0027, "600 K": 0.12, "900 K": 0.55}, "undoped_conductivity_over_relaxation_time_by_axis_1e18_per_ohm_m_s": {"a": {"300 K": 0.0032, "600 K": 0.16, "900 K": 0.76}, "c": {"300 K": 0.0017, "600 K": 0.047, "900 K": 0.14}}, "undoped_carriers_of_each_sign_per_cm3": {"300 K": 1.3e+16, "600 K": 6.8e+17, "900 K": 3.9e+18}, "fermi_level_below_the_valence_band_top_eV": {"300 K": [-0.04, 0.03, 0.17, 0.39], "600 K": [-0.14, -0.03, 0.14, 0.38], "900 K": [-0.19, -0.11, 0.08, 0.35]}, "conductivity_mass_in_electron_masses": {"300 K": [0.37, 0.41, 0.65, 1.5], "600 K": [0.52, 0.55, 0.75, 1.5], "900 K": [0.75, 0.76, 0.92, 1.6]}, "seebeck_mass_in_electron_masses": {"300 K": [0.3, 0.32, 0.45, 1.8], "600 K": [0.39, 0.41, 0.54, 1.6], "900 K": [0.57, 0.58, 0.72, 1.6]}, "highest_power_factor_over_relaxation_time_1e10_W_per_m_K2_s": {"300 K": 5.6, "600 K": 15, "900 K": 28}, "doping_at_that_power_factor_per_cm3": {"300 K": 1e+21, "600 K": 1e+21, "900 K": 1e+21}, "seebeck_coefficient_at_that_power_factor_microvolt_per_K": {"300 K": 54, "600 K": 88, "900 K": 124}, "with_a_coefficient_of_at_least_100_microvolt_per_K": {"highest_power_factor_over_relaxation_time_1e10_W_per_m_K2_s": {"300 K": 2.0, "600 K": 7.9}, "doping_at_that_power_factor_per_cm3": {"300 K": 3e+19, "600 K": 3e+20}, "seebeck_coefficient_at_that_power_factor_microvolt_per_K": {"300 K": 106, "600 K": 100}}, "gap_of_these_bands_eV": 0.29}, "structure": {"cell": {"a": 4.096, "c": 58.049}, "sites": [["Bi", "3a", 0, 0, 0], ["Bi", "3a", 0, 0, 0.1028], ["Bi", "3a", 0, 0, 0.5035], ["In", "3a", 0, 0, 0.6023], ["Se", "3a", 0, 0, 0.1972], ["Se", "3a", 0, 0, 0.2994], ["Se", "3a", 0, 0, 0.4089], ["Se", "3a", 0, 0, 0.6936], ["Se", "3a", 0, 0, 0.803], ["Se", "3a", 0, 0, 0.9136]], "relaxed_in": "r²SCAN+rVV10", "starting_structure": "a calculated one from the Materials Project"}, "ground_state": {"method": "r²SCAN+rVV10", "program": "dft", "energy_above_hull_meV_per_atom": 4, "magnetic_order": "none"}, "notes_on_the_results": {"notes": ["The bands are r²SCAN's, corrected by a fit to HSE06's own levels at 34 k-points. Near the edges the fit misses a point that is left out of it by about 2 meV, on average.", "The bands have a gap of 0.29 eV, against a gap of 0.20 eV in r²SCAN with spin–orbit coupling. HSE06 was made self-consistent on a thin k-mesh, which can widen a narrow gap by about 0.05 eV.", "The sums count the calculated bands' states within 1.2 eV of the band edges, with BoltzTraP2's limit on the Fermi function's argument (fd._FD_XMAX) set to 60. For the second set, our script finds the mean squared velocity at each energy in bins of 0.005 meV, on up to eight randomly shifted k-meshes.", "BoltzTraP2 interpolated the bands from 780 k-points that symmetry leaves distinct, and misses further points near the edges by about 1 meV. The crystal's lattice planes lie up to 19.3 Å apart, so each k-point near a band edge was put on a line of 16 across the zone, at right angles to those planes. As a check, the sums were repeated with lines of half as many, and with a Fourier series that is smoother from one line to the next, and on a coarser mesh of the interpolated bands, each time with other random shifts. That changes the given tables of Seebeck coefficients and conductivities by 5% or less, with a coefficient's size taken as at least 86 μV/K and at most 500. Any that it changes by over 5%, or doesn't give, is null, as is an axis's coefficient wherever its conductivity is. So is any mass or power factor that rests on one, or itself changes by over 10%, or whose best doping isn't settled.", "The undoped crystal's own electrons and holes change the coefficient by 10 μV/K or more up to 10¹⁸ per cm³ at 600 K and up to 10¹⁹ at 900 K, and the second set's often at heavier doping and lower temperature too. Those values, of which some even have their sign reversed, hang on the gap, and on giving electrons and holes the same relaxation time.", "The highest power factor is sought among the dopings of 10¹⁷ to 10²¹ per cm³ that give the coefficient the carriers' own sign, and leave the Fermi level within 0.5 eV of the gap. At 300, 600 and 900 K it is still rising at one of those limits. At 300 and 600 K its coefficient is under 100 μV/K in size, so the carriers' own conduction of heat would leave a poor thermoelectric."]}, "run_times": {"this_property": ["r²SCAN single point, 2 runs (10 atoms): 11 s (49 k-points) and 14 s (169 k-points) on 4 vCPUs (Intel Xeon).", "r²SCAN single point with band energies, 2 runs (10 atoms, 49 k-points): 11 s (bands at 3 k-points) and 18 s (bands at 28 k-points) on 4 vCPUs (AMD EPYC).", "r²SCAN+SOC single point with band energies, 13 runs (10 atoms, 49 k-points): from 15 s (bands at 4 k-points) to 4.4 min (bands at 85 k-points) on 16 vCPUs, summing to 24 min.", "Gaussian-process model of a hybrid's correction to the bands, 3 runs: 1 s each on 4 vCPUs (AMD EPYC), summing to 3 s.", "HSE06+SOC single point with band energies, 3 runs (10 atoms, 16 k-points, light settings): from 6.2 min (bands at 12 k-points) to 6.8 min (bands at 9 k-points) on 16 vCPUs (AMD EPYC), summing to 19 min.", "BoltzTraP2, band interpolation and Boltzmann transport, 4 runs (10 atoms, 14 bands): from 35 s (396 irreducible k-points) to 73 s (780 irreducible k-points) on 4 vCPUs (AMD EPYC), summing to 3.4 min.", "Together these used 12 vCPU-hours."]}}